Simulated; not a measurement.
{"material": "amorphous SiO₂/largely crystalline HfO₂ with an oxide layer of 50% Tm and 50% Y", "family": "dipole layers between amorphous silica and largely crystalline hafnia", "design": {"dopant": "Y", "codopant": "Tm", "share": 50}, "added_cations_1e14_per_cm2": {"Tm": 3.63, "Y": 3.63}, "method": "Learned potentials made this structure. NEP89 quenched the two films, and PET-MAD relaxed them, and then, with every mass set to 25 u, melted the middle of the stack at 5000 K, held it at 3200 K for 4.5 ps, cooled it to 1400 K in 9 ps and then to 100 K, and relaxed it. r²SCAN in our DFT code at 500 eV (PAW, Γ point, dipole correction) then relaxed it for up to 12 steps, towards 0.12 eV/Å. Atoms tagged 0 stayed where the potentials put them, and those tagged 2 moved as one body. The undoped stacks' and crystalline oxides' values were calculated beforehand in our DFT code, with the same PAW files. A threshold shift is the vacuum step of a blank, which is the same stack with a layer of HfO₂, less this stack's. The learned potential is poor for open 4f shells, so it melted Lu in place of Tm, and only the DFT relaxation tells the two apart. There Tm is trivalent, with its 4f electrons held in the core, so their levels are left out of the gap.", "check_against_measurements": "This method missed its check: for six elements, differences between mean shifts were 0.32 V off, where 0.25 was allowed and predicting no change gives 0.44. That supports a large change's direction, and not its size. The other quantities are unchecked. No measured shift was compared for Tm. Measured with Y alone, in other stacks: −0.14 V for 0.1 nm of its oxide, and −0.22 V for 0.7 nm (Zheng et al., IEEE Transactions on Electron Devices, 2022).", "limits": "There is no silicon channel, gate metal or fixed charge, and the layer was put at the interface by hand. The potentials have no explicit long-range electrostatics. PET-MAD's energies favour large dipoles more than r²SCAN's do, so it probably exaggerates differences between layers. The slab's free faces can set its gap. The melt's height is fixed by an assumed volume for each oxide, which the added thickness mostly repeats.", "note": "This is one small glass. Its step scatters from glass to glass by 0.6 to 1.2 V, depending on the layer, so only the mean of many is a prediction. A state's shares are as our DFT code divides it among the atoms, and another division would give other shares.", "caution": "Some of these results are doubtful; see the notes after them.", "zero_of_the_shifts": "The blank only adds HfO₂ to HfO₂, which should shift nothing, yet its vacuum step lies 0.26 ± 0.05 V from that of the stack with no layer, for an unknown cause. So the zero of these shifts is unsure by about that much, and those from the blank were mostly more negative than the measured ones.", "threshold_shift_of_all_cells_V": {"mean": -0.305, "standard_error": 0.077, "cells": 127, "mean_from_the_stack_with_no_layer": -0.043}, "r2SCAN": {"vacuum_step_hafnia_less_silica_eV": -0.692, "slab_gap_eV": 4.263, "highest_filled_state_shares": {"Si": 0.0, "O": 0.94, "Hf": 0.05, "Y": 0.0, "Tm": 0.01}, "lowest_empty_state_shares": {"Si": 0.05, "O": 0.62, "Hf": 0.13, "Y": 0.12, "Tm": 0.08}, "threshold_shift_V": -0.816, "largest_force_left_eV_per_angstrom": 0.111, "dopants": {"Tm": {"effective_coordination_number": 4.87, "oxygen_bond_angstrom": 2.183, "share_of_its_oxygens_on_Si": 0.44, "share_of_its_oxygens_on_Hf": 0.61}, "Y": {"effective_coordination_number": 4.48, "oxygen_bond_angstrom": 2.213, "share_of_its_oxygens_on_Si": 0.71, "share_of_its_oxygens_on_Hf": 0.24}}, "Si_O_Si_bridges": 39, "oxygens_on_one_Si": 18, "O_O_bonds": 0}, "structure_from_the_learned_potentials": {"cell_angstrom": [10.5, 10.5, 29.0], "elements": "Si O O O O O O Si O Si O O Si O Si Si O O O O O O O Si O Si Si Si O Si O O Si O Si O O O Si Si O O O O O O Si Si O O O O O O Si Si O O O O O Si Si O O O O Si O Si O Si O Hf Hf O Hf Hf Hf O O Hf Hf O O Hf Hf O Hf O O O O O O O Hf O Hf Hf O O O Hf O O O O O O Hf O O Hf O O O Hf O O O Hf O O O Hf O Hf O O O O O O O Hf Hf O Hf Hf O O O O Y Tm O O O O Tm O O Tm O Y O O O Tm O O Y Y", "tags": "00010101010100010110011010101001110000010110100111100011001011001011111012222121222122121121212221111221221122111111122222211221112121211221211111111111111111111111", "positions_angstrom": [[4.192, 7.309, 6.248], [10.113, 2.678, 6.924], [5.676, 0.878, 5.126], [3.713, 5.435, 12.157], [7.445, 2.252, 6.632], [1.9, 7.624, 10.797], [2.158, 2.069, 6.403], [5.427, 10.053, 10.814], [2.629, 6.923, 6.021], [1.748, 1.134, 12.376], [1.363, 6.406, 8.349], [2.433, 7.886, 13.344], [7.486, 5.762, 8.582], [6.693, 7.176, 8.469], [5.198, 10.013, 5.945], [8.154, 1.095, 10.292], [8.448, 8.192, 6.382], [8.34, 7.805, 10.834], [10.479, 8.428, 9.364], [10.499, 6.681, 5.981], [5.989, 3.708, 5.258], [3.686, 3.417, 10.283], [10.451, 8.428, 12.551], [3.377, 1.341, 7.198], [5.422, 7.619, 13.77], [1.363, 6.176, 6.721], [10.222, 10.238, 16.284], [5.959, 2.256, 6.008], [5.217, 8.606, 10.12], [1.162, 3.162, 7.084], [6.44, 9.789, 6.966], [6.669, 0.437, 10.208], [0.809, 7.068, 9.722], [5.777, 9.913, 12.421], [8.837, 1.728, 7.229], [5.156, 6.067, 5.889], [8.263, 9.516, 8.785], [6.666, 4.734, 7.628], [5.213, 7.354, 9.086], [6.065, 9.117, 13.846], [4.788, 8.552, 5.342], [2.959, 1.787, 13.349], [4.82, 5.931, 9.816], [4.737, 2.256, 7.108], [8.559, 5.773, 12.617], [1.644, 3.34, 8.64], [6.424, 5.077, 6.034], [8.79, 6.248, 11.104], [10.193, 9.114, 15.123], [0.455, 1.33, 13.276], [7.669, 9.073, 13.987], [8.926, 6.031, 7.899], [8.643, 1.626, 8.836], [3.774, 10.405, 6.614], [4.497, 4.758, 10.915], [9.11, 8.959, 10.009], [4.245, 7.67, 7.846], [7.83, 5.786, 5.534], [4.237, 0.601, 10.853], [1.404, 4.589, 6.398], [6.012, 6.859, 18.111], [9.358, 2.602, 15.627], [8.938, 6.659, 6.388], [8.978, 0.225, 6.616], [1.964, 10.052, 12.061], [2.813, 1.052, 8.696], [10.309, 6.062, 10.527], [2.508, 2.395, 9.661], [1.676, 1.937, 10.963], [1.518, 8.488, 12.153], [9.163, 10.355, 10.894], [8.029, 9.513, 7.174], [8.006, 2.714, 16.557], [9.578, 1.373, 23.447], [4.33, 9.206, 22.346], [0.832, 7.767, 23.871], [6.079, 1.371, 23.448], [0.721, 3.179, 18.354], [9.578, 6.622, 23.446], [6.069, 1.665, 18.048], [2.58, 8.09, 22.054], [7.828, 9.209, 22.349], [2.58, 6.619, 23.443], [4.423, 1.432, 19.912], [0.826, 5.327, 23.813], [0.829, 3.956, 22.345], [9.61, 5.606, 19.84], [7.824, 5.329, 23.82], [2.722, 0.188, 19.662], [0.85, 9.926, 20.099], [7.83, 2.521, 23.873], [8.19, 7.368, 16.422], [6.08, 2.842, 22.058], [3.251, 9.861, 17.892], [7.83, 7.77, 23.874], [4.328, 7.768, 23.872], [7.828, 3.959, 22.348], [6.029, 4.099, 18.316], [7.639, 8.084, 18.094], [6.107, 0.252, 19.665], [7.883, 9.38, 20.086], [2.579, 2.839, 22.052], [4.327, 2.518, 23.872], [3.758, 6.548, 13.82], [7.824, 0.08, 23.822], [9.567, 0.12, 21.862], [7.991, 6.731, 19.594], [5.291, 10.072, 14.989], [0.832, 2.518, 23.871], [2.575, 0.115, 21.861], [2.516, 5.695, 19.757], [4.317, 6.648, 20.08], [4.168, 4.154, 20.09], [4.306, 2.835, 18.487], [2.293, 1.94, 18.722], [2.566, 7.021, 18.201], [5.759, 3.991, 11.599], [0.83, 9.206, 22.345], [9.578, 8.094, 22.058], [6.074, 0.119, 21.862], [0.826, 0.077, 23.815], [4.329, 3.957, 22.345], [2.576, 5.365, 21.86], [7.766, 1.417, 19.931], [4.36, 9.439, 20.231], [6.079, 6.619, 23.447], [6.073, 5.368, 21.86], [6.047, 5.578, 19.692], [9.833, 1.807, 18.676], [0.724, 6.665, 19.914], [4.33, 0.076, 23.817], [2.406, 4.448, 17.861], [6.08, 8.092, 22.058], [4.034, 2.233, 16.348], [9.567, 5.369, 21.861], [7.811, 2.961, 18.601], [9.478, 0.11, 19.68], [9.579, 2.843, 22.058], [2.579, 1.37, 23.445], [2.152, 6.07, 16.495], [4.329, 5.326, 23.816], [9.322, 0.923, 15.477], [7.788, 4.228, 20.249], [0.874, 4.104, 20.177], [9.419, 10.294, 13.303], [2.353, 2.834, 15.2], [9.453, 9.773, 17.697], [6.279, 2.42, 13.93], [6.162, 9.478, 18.084], [9.491, 4.367, 18.264], [4.375, 8.106, 18.514], [0.377, 2.989, 16.229], [0.432, 6.312, 15.761], [6.052, 1.523, 15.841], [7.802, 5.342, 10.117], [3.08, 9.682, 15.799], [8.205, 2.136, 11.495], [9.111, 3.388, 14.28], [1.252, 0.273, 16.292], [7.703, 3.685, 12.786], [2.998, 4.907, 14.96], [3.39, 7.506, 15.742], [4.904, 2.038, 12.283], [9.298, 7.174, 14.667]]}, "structure_after_r2SCAN": {"cell_angstrom": [10.5, 10.5, 29.0], "elements": "Si O O O O O O Si O Si O O Si O Si Si O O O O O O O Si O Si Si Si O Si O O Si O Si O O O Si Si O O O O O O Si Si O O O O O O Si Si O O O O O Si Si O O O O Si O Si O Si O Hf Hf O Hf Hf Hf O O Hf Hf O O Hf Hf O Hf O O O O O O O Hf O Hf Hf O O O Hf O O O O O O Hf O O Hf O O O Hf O O O Hf O O O Hf O Hf O O O O O O O Hf Hf O Hf Hf O O O O Y Tm O O O O Tm O O Tm O Y O O O Tm O O Y Y", "tags": "00010101010100010110011010101001110000010110100111100011001011001011111012222121222122121121212221111221221122111111122222211221112121211221211111111111111111111111", "positions_angstrom": [[4.192, 7.309, 6.248], [10.113, 2.678, 6.924], [5.676, 0.878, 5.126], [3.622, 5.438, 12.04], [7.445, 2.252, 6.632], [1.973, 7.565, 10.757], [2.158, 2.069, 6.403], [5.406, 10.04, 10.756], [2.629, 6.923, 6.021], [1.829, 1.068, 12.303], [1.363, 6.406, 8.349], [2.526, 7.928, 13.327], [7.486, 5.762, 8.582], [6.693, 7.176, 8.469], [5.198, 10.013, 5.945], [8.136, 1.068, 10.265], [8.448, 8.192, 6.382], [8.356, 7.783, 10.801], [10.508, 8.43, 9.366], [10.499, 6.681, 5.981], [5.989, 3.708, 5.258], [3.717, 3.387, 10.234], [10.518, 8.358, 12.432], [3.377, 1.341, 7.198], [5.482, 7.511, 13.596], [1.363, 6.176, 6.721], [10.276, 10.064, 16.15], [5.959, 2.256, 6.008], [5.198, 8.583, 10.114], [1.162, 3.162, 7.084], [6.44, 9.789, 6.966], [6.648, 0.428, 10.159], [0.83, 7.062, 9.72], [5.764, 9.881, 12.344], [8.837, 1.728, 7.229], [5.156, 6.067, 5.889], [8.263, 9.516, 8.785], [6.666, 4.734, 7.628], [5.213, 7.354, 9.086], [6.094, 9.023, 13.716], [4.788, 8.552, 5.342], [3.08, 1.684, 13.219], [4.827, 5.911, 9.759], [4.737, 2.256, 7.108], [8.602, 5.758, 12.581], [1.644, 3.34, 8.64], [6.424, 5.077, 6.034], [8.814, 6.232, 11.068], [10.305, 8.968, 14.963], [0.591, 1.227, 13.287], [7.695, 9.049, 13.857], [8.926, 6.031, 7.899], [8.643, 1.626, 8.836], [3.774, 10.405, 6.614], [4.479, 4.757, 10.862], [9.128, 8.947, 9.994], [4.245, 7.67, 7.846], [7.83, 5.786, 5.534], [4.22, 0.58, 10.764], [1.404, 4.589, 6.398], [6.058, 6.519, 17.851], [9.385, 2.418, 15.462], [8.938, 6.659, 6.388], [8.978, 0.225, 6.616], [2.004, 10.004, 11.913], [2.813, 1.052, 8.696], [10.33, 6.044, 10.505], [2.512, 2.388, 9.648], [1.668, 1.939, 10.94], [1.593, 8.447, 12.096], [9.158, 10.347, 10.873], [8.029, 9.513, 7.174], [8.019, 2.526, 16.36], [9.603, 1.009, 23.216], [4.355, 8.842, 22.115], [0.856, 7.403, 23.639], [6.104, 1.007, 23.216], [0.754, 2.856, 18.161], [9.603, 6.258, 23.215], [6.119, 1.346, 17.858], [2.605, 7.726, 21.822], [7.853, 8.845, 22.118], [2.604, 6.255, 23.212], [4.457, 1.08, 19.707], [0.851, 4.962, 23.581], [0.854, 3.592, 22.113], [9.639, 5.288, 19.634], [7.849, 4.965, 23.588], [2.744, -0.15, 19.442], [0.873, 9.599, 19.875], [7.855, 2.157, 23.642], [8.251, 7.122, 16.2], [6.104, 2.478, 21.827], [3.261, 9.566, 17.658], [7.855, 7.406, 23.642], [4.353, 7.403, 23.641], [7.852, 3.595, 22.116], [6.05, 3.774, 18.111], [7.651, 7.768, 17.883], [6.132, -0.097, 19.445], [7.914, 9.036, 19.844], [2.604, 2.475, 21.821], [4.352, 2.154, 23.64], [3.804, 6.474, 13.734], [7.849, -0.284, 23.591], [9.592, -0.244, 21.631], [8.013, 6.401, 19.375], [5.275, 9.909, 14.863], [0.856, 2.154, 23.64], [2.599, -0.249, 21.63], [2.541, 5.368, 19.556], [4.355, 6.309, 19.81], [4.176, 3.813, 19.88], [4.335, 2.498, 18.311], [2.319, 1.628, 18.556], [2.528, 6.734, 18.038], [5.751, 4.044, 11.577], [0.854, 8.842, 22.114], [9.603, 7.73, 21.827], [6.099, -0.245, 21.63], [0.851, -0.287, 23.583], [4.354, 3.593, 22.114], [2.6, 5.001, 21.629], [7.793, 1.076, 19.739], [4.381, 9.083, 19.982], [6.104, 6.255, 23.215], [6.098, 5.004, 21.629], [6.084, 5.261, 19.456], [9.852, 1.497, 18.466], [0.749, 6.336, 19.759], [4.354, -0.288, 23.586], [2.408, 4.142, 17.609], [6.105, 7.728, 21.827], [4.06, 2.016, 16.179], [9.592, 5.005, 21.63], [7.852, 2.632, 18.423], [9.501, -0.21, 19.471], [9.604, 2.479, 21.827], [2.604, 1.006, 23.213], [2.192, 5.819, 16.324], [4.354, 4.961, 23.585], [9.349, 0.736, 15.35], [7.818, 3.896, 20.03], [0.904, 3.778, 19.961], [9.49, 10.215, 13.235], [2.382, 2.676, 15.057], [9.493, 9.508, 17.498], [6.303, 2.356, 13.813], [6.189, 9.154, 17.844], [9.527, 4.051, 18.066], [4.388, 7.778, 18.208], [0.39, 2.799, 16.055], [0.526, 6.104, 15.505], [6.073, 1.342, 15.672], [7.816, 5.322, 10.106], [3.044, 9.49, 15.576], [8.143, 2.128, 11.442], [9.17, 3.203, 14.111], [1.285, 0.144, 16.177], [7.703, 3.684, 12.738], [3.096, 4.744, 14.78], [3.486, 7.297, 15.67], [4.986, 2.021, 12.142], [9.398, 7.029, 14.487]]}, "notes_on_the_results": {"known_limit": "Where our DFT code holds a lanthanide's 4f shell in the core, it uses pslibrary's PAW files with an added f projector. That projector was set by agreement with VASP, so a repeat in VASP isn't wholly independent. "}, "run_times": ["melt and quench of 2 cells with the learned potential PET-MAD, 64 runs (164 atoms): 2,358 to 5,002 s each on 4 vCPUs (AMD EPYC, Intel Xeon).", "r²SCAN relaxation in our DFT code, 128 runs (164 atoms): 153 to 1,364 s each on 16 vCPUs (AMD EPYC, Intel Xeon).", "HSE06 single point in our DFT code, 4 runs (164 atoms): 832 to 1,126 s each on 16 vCPUs (AMD EPYC, Intel Xeon)."]}